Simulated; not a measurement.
{"material": "amorphous Ga₀.₈Si₀.₂O₀.₉₇N₀.₄₂ on 4H-SiC", "family": "amorphous insulators on GaN and silicon carbide", "design": {"channel": "4H-SiC", "host": "Ga", "guest": "Si", "share": 0.2, "nitrogen": 0.3}, "what": "one cell of amorphous Ga₀.₈Si₀.₂O₀.₉₇N₀.₄₂", "formula": "Ga42N22O52Si11", "method": "Quenched from the melt with the learned potential PET-MAD, which also gave the vibrations, and relaxed with its cell in r²SCAN (our DFT code). The gap with vibrations is from one snapshot, so its difference from the gap at rest is noisy. A gap is at Γ. It passes over one filled level for every 20 anions, and up to as many empty ones that are spread over fewer than ten atoms. The optical permittivity is from r²SCAN in VASP.", "check_against_measurements": {"summary": "Barriers for holes were compared with 18 photoemission values from three groups, mostly of simple oxides on GaN. A change of insulator within one group's values was 0.63 eV off, against 1.03 eV for predicting no change, but among the metal oxides alone it was hardly better than predicting no change. Barriers for electrons failed the same check (1.6 eV off, no better than no change), and oxynitrides, the interface's own dipole and the other properties are unchecked.", "properties": {"barrier for holes": {"bar": "missed, with an error in a change of 0.63 eV, where 0.5 was allowed and predicting no change gives 1.03", "least_change_taken_as_resolved": "0.65 eV"}}, "failed": {"barrier for electrons": "an error in a change of 1.63 eV, against a bar of 0.50 and 1.60 for predicting no change"}}, "known_limit": "Against 12 measured cases on GaN and SiC, ten of this method's conduction edges were within about 0.8 eV, as often high as low. MgO's was about 3 eV too low, and that of an oxide of Al and Ti 1.5 eV too high. So a change in the barrier for electrons between insulators was no better than predicting none.", "caveats": ["By our own rule, a cell is partly crystallised if its cations' strongest Bragg peak is over half a perfect crystal's. Glassy ones have 0.15 to 0.4 of it, and some lie between.", "The hybrid's gaps of these glasses can miss those of real films by about 2 eV either way. Silica's is 9.9 eV against a measured 8.9 (Afanas'ev and Stesmans, 2000), and MgO's barriers on GaN are 2.3 eV for holes and 0.1 for electrons, against a measured 1.2 and 2.8 (Supardan and colleagues, 2019)."], "quench_ps": 14.1, "partly_crystallised": false, "density_g_cm3": 4.156, "optical_permittivity_zz": 3.385, "gap_ev": {"r2scan": 2.306, "hse06": 3.279, "dielectric_dependent_pbe0": 4.418, "dielectric_dependent_pbe0_with_vibrations": 4.197}, "cations": {"Ga": {"anions_around": 4.119, "median_bond_angstrom": 1.903}, "Si": {"anions_around": 4.0, "median_bond_angstrom": 1.67}}, "largest_force_left_ev_angstrom": 0.055, "structure_from_learned_potential": {"lattice_angstrom": [[12.107, 0.0, 0.0], [0.0, 12.107, 0.0], [0.0, 0.0, 12.107]], "sites_fractional": [["O", 0.4014, 0.0758, 0.4526], ["O", 0.205, 0.4583, 0.2881], ["Ga", 0.3643, 0.9241, 0.6854], ["O", 0.7515, 0.4484, 0.2616], ["O", 0.0754, 0.3685, 0.9431], ["Ga", 0.0207, 0.4318, 0.8047], ["O", 0.1723, 0.6801, 0.5989], ["O", 0.9026, 0.4855, 0.1], ["N", 0.1084, 0.2745, 0.299], ["Ga", 0.4255, 0.2685, 0.1328], ["N", 0.1328, 0.8946, 0.1878], ["Ga", 0.1857, 0.2419, 0.7331], ["O", 0.6946, 0.0649, 0.6103], ["Ga", 0.3945, 0.4479, 0.7716], ["O", 0.6931, 0.2498, 0.7197], ["Ga", 0.4339, 0.6907, 0.7118], ["O", 0.888, 0.2929, 0.2013], ["Ga", 0.5562, 0.4701, 0.9915], ["Ga", 0.2414, 0.311, 0.2392], ["O", 0.2219, 0.8462, 0.3961], ["Ga", 0.4743, 0.2024, 0.3907], ["Ga", 0.4616, 0.9439, 0.1492], ["Ga", 0.6613, 0.7673, 0.046], ["Ga", 0.1386, 0.2425, 0.0083], ["O", 0.9323, 0.8239, 0.8103], ["O", 0.1523, 0.0777, 0.3955], ["Ga", 0.9562, 0.269, 0.5898], ["Ga", 0.7967, 0.503, 0.5599], ["N", 0.9728, 0.4719, 0.3148], ["Ga", 0.8143, 0.549, 0.9775], ["Ga", 0.416, 0.7049, 0.114], ["O", 0.5301, 0.7257, 0.3729], ["O", 0.9921, 0.0895, 0.2568], ["O", 0.8356, 0.8533, 0.492], ["O", 0.371, 0.5491, 0.157], ["N", 0.5085, 0.2326, 0.55], ["O", 0.5416, 0.4303, 0.7249], ["O", 0.5949, 0.1171, 0.904], ["Ga", 0.6123, 0.3312, 0.6177], ["Ga", 0.2528, 0.0564, 0.5003], ["N", 0.1466, 0.6951, 0.825], ["Si", 0.9903, 0.6135, 0.3447], ["Si", 0.3693, 0.8725, 0.9243], ["N", 0.6862, 0.8797, 0.9323], ["Ga", 0.5361, 0.0656, 0.5565], ["Ga", 0.5167, 0.5114, 0.203], ["N", 0.1829, 0.5567, 0.0525], ["O", 0.2304, 0.9458, 0.6054], ["O", 0.8849, 0.1625, 0.6642], ["N", 0.0889, 0.6605, 0.2603], ["N", 0.4445, 0.9647, 0.999], ["O", 0.2423, 0.1727, 0.6092], ["O", 0.3803, 0.2652, 0.2824], ["Ga", 0.6641, 0.364, 0.3557], ["Si", 0.0538, 0.1596, 0.3597], ["O", 0.5624, 0.5945, 0.0813], ["O", 0.4406, 0.058, 0.6806], ["O", 0.9749, 0.2017, 0.4577], ["O", 0.3269, 0.3126, 0.7412], ["Si", 0.8044, 0.7582, 0.3999], ["N", 0.5396, 0.7984, 0.1418], ["Si", 0.4847, 0.094, 0.9691], ["N", 0.33, 0.5789, 0.7322], ["Ga", 0.7157, 0.695, 0.6302], ["Ga", 0.5896, 0.8246, 0.8153], ["Si", 0.0919, 0.4032, 0.3515], ["O", 0.0246, 0.1451, 0.0573], ["Ga", 0.6073, 0.5827, 0.4493], ["Si", 0.1969, 0.6236, 0.7192], ["N", 0.7009, 0.8357, 0.6974], ["Ga", 0.8942, 0.1569, 0.1445], ["O", 0.0455, 0.7346, 0.0179], ["O", 0.5453, 0.4865, 0.3445], ["N", 0.7599, 0.0943, 0.1018], ["O", 0.9236, 0.4205, 0.5867], ["N", 0.3826, 0.7942, 0.5944], ["N", 0.6118, 0.2222, 0.3181], ["O", 0.6881, 0.4741, 0.9181], ["Si", 0.2625, 0.0797, 0.9287], ["O", 0.2236, 0.0905, 0.0567], ["Ga", 0.8008, 0.882, 0.8163], ["Ga", 0.1009, 0.0357, 0.1442], ["Ga", 0.0502, 0.7702, 0.1636], ["Ga", 0.1979, 0.6943, 0.9676], ["O", 0.1233, 0.4082, 0.4809], ["N", 0.4344, 0.8417, 0.8017], ["O", 0.5705, 0.9906, 0.249], ["Ga", 0.236, 0.7999, 0.5358], ["Ga", 0.0392, 0.5045, 0.0207], ["O", 0.9996, 0.6199, 0.4779], ["Ga", 0.2177, 0.5947, 0.2119], ["O", 0.895, 0.7036, 0.3161], ["O", 0.5285, 0.3806, 0.1163], ["Ga", 0.6464, 0.1205, 0.2062], ["O", 0.5825, 0.9245, 0.4997], ["O", 0.1118, 0.5124, 0.7038], ["O", 0.3004, 0.732, 0.2259], ["Ga", 0.0531, 0.5111, 0.5621], ["Ga", 0.7136, 0.0416, 0.9614], ["O", 0.4168, 0.4522, 0.9281], ["Ga", 0.3891, 0.2058, 0.6453], ["O", 0.3772, 0.1496, 0.9096], ["N", 0.275, 0.3131, 0.0836], ["Si", 0.8758, 0.4215, 0.2219], ["O", 0.5574, 0.6596, 0.5845], ["O", 0.5016, 0.1454, 0.0967], ["Si", 0.248, 0.8552, 0.2659], ["O", 0.7363, 0.8233, 0.3064], ["Ga", 0.7252, 0.9208, 0.5667], ["O", 0.1734, 0.1641, 0.8671], ["Si", 0.7633, 0.1374, 0.7078], ["O", 0.3441, 0.9431, 0.2403], ["Ga", 0.3037, 0.4606, 0.0351], ["N", 0.7495, 0.6492, 0.476], ["N", 0.3325, 0.7601, 0.9964], ["Ga", 0.5939, 0.8364, 0.2843], ["Ga", 0.647, 0.5335, 0.7765], ["O", 0.7809, 0.6839, 0.0266], ["O", 0.7839, 0.0486, 0.8149], ["O", 0.2643, 0.9552, 0.8778], ["Ga", 0.9967, 0.7045, 0.8651], ["O", 0.5624, 0.6627, 0.8106], ["N", 0.9501, 0.5477, 0.8913], ["N", 0.7709, 0.5698, 0.6989], ["N", 0.675, 0.4219, 0.5048], ["O", 0.0518, 0.3056, 0.7157], ["Ga", 0.5015, 0.7898, 0.5042]]}, "structure_after_r2scan": {"lattice_angstrom": [[12.308, -0.205, 0.029], [-0.205, 11.909, -0.038], [0.029, -0.038, 11.935]], "sites_fractional": [["O", 0.3993, 0.0701, 0.4509], ["O", 0.206, 0.4601, 0.2915], ["Ga", 0.3614, 0.9214, 0.6873], ["O", 0.7548, 0.4516, 0.2623], ["O", 0.0775, 0.3659, 0.9442], ["Ga", 0.0196, 0.4224, 0.8051], ["O", 0.1717, 0.6644, 0.5945], ["O", 0.9039, 0.4805, 0.0994], ["N", 0.1045, 0.2746, 0.294], ["Ga", 0.4225, 0.2696, 0.1335], ["N", 0.1316, 0.8944, 0.19], ["Ga", 0.1852, 0.2379, 0.7244], ["O", 0.6857, 0.0697, 0.6116], ["Ga", 0.3961, 0.4473, 0.7728], ["O", 0.6946, 0.2566, 0.7227], ["Ga", 0.4351, 0.6898, 0.7142], ["O", 0.8822, 0.2874, 0.2117], ["Ga", 0.5601, 0.4693, 0.9906], ["Ga", 0.2416, 0.3107, 0.2436], ["O", 0.2297, 0.864, 0.4014], ["Ga", 0.4725, 0.2006, 0.3892], ["Ga", 0.4652, 0.9466, 0.1491], ["Ga", 0.6593, 0.7507, 0.0487], ["Ga", 0.1428, 0.2414, 0.0068], ["O", 0.9328, 0.8265, 0.8182], ["O", 0.1544, 0.0797, 0.3878], ["Ga", 0.9567, 0.2679, 0.5898], ["Ga", 0.8039, 0.5053, 0.5626], ["N", 0.973, 0.4726, 0.316], ["Ga", 0.8174, 0.5447, 0.9747], ["Ga", 0.4047, 0.7151, 0.1187], ["O", 0.5292, 0.723, 0.37], ["O", 0.9891, 0.0823, 0.2569], ["O", 0.8207, 0.8725, 0.469], ["O", 0.3777, 0.5575, 0.156], ["N", 0.5073, 0.2326, 0.5491], ["O", 0.5402, 0.4313, 0.7239], ["O", 0.5987, 0.1199, 0.9042], ["Ga", 0.6121, 0.3317, 0.6185], ["Ga", 0.2509, 0.0411, 0.4912], ["N", 0.1454, 0.6977, 0.8234], ["Si", 0.9879, 0.6163, 0.3519], ["Si", 0.3734, 0.8733, 0.921], ["N", 0.6869, 0.8746, 0.9355], ["Ga", 0.5318, 0.0654, 0.5573], ["Ga", 0.5196, 0.521, 0.2029], ["N", 0.1841, 0.5563, 0.057], ["O", 0.2281, 0.9383, 0.6092], ["O", 0.8764, 0.1616, 0.659], ["N", 0.0933, 0.6645, 0.2759], ["N", 0.4481, 0.9671, 0.9969], ["O", 0.2423, 0.1662, 0.6016], ["O", 0.3776, 0.2649, 0.285], ["Ga", 0.6637, 0.3673, 0.3552], ["Si", 0.0534, 0.1561, 0.3581], ["O", 0.5832, 0.5944, 0.0813], ["O", 0.4371, 0.0584, 0.6827], ["O", 0.9777, 0.1966, 0.4588], ["O", 0.3244, 0.3128, 0.7359], ["Si", 0.8, 0.7629, 0.3868], ["N", 0.5345, 0.7979, 0.1385], ["Si", 0.4881, 0.0992, 0.9687], ["N", 0.3289, 0.5779, 0.7376], ["Ga", 0.7163, 0.6992, 0.6264], ["Ga", 0.5926, 0.8243, 0.8161], ["Si", 0.0895, 0.404, 0.3507], ["O", 0.0271, 0.1444, 0.058], ["Ga", 0.6109, 0.5801, 0.4526], ["Si", 0.1988, 0.6178, 0.7229], ["N", 0.7042, 0.84, 0.6963], ["Ga", 0.8967, 0.1531, 0.1459], ["O", 0.0429, 0.7251, 0.0248], ["O", 0.5478, 0.4862, 0.344], ["N", 0.7601, 0.0966, 0.1016], ["O", 0.9255, 0.4213, 0.5983], ["N", 0.3783, 0.7882, 0.5932], ["N", 0.6094, 0.2238, 0.3189], ["O", 0.6899, 0.4682, 0.9154], ["Si", 0.2684, 0.082, 0.9251], ["O", 0.2234, 0.0873, 0.0529], ["Ga", 0.8024, 0.881, 0.8187], ["Ga", 0.101, 0.0351, 0.1436], ["Ga", 0.045, 0.7669, 0.1736], ["Ga", 0.1935, 0.696, 0.9698], ["O", 0.1176, 0.4107, 0.4823], ["N", 0.4403, 0.839, 0.7994], ["O", 0.574, 0.9909, 0.2508], ["Ga", 0.2353, 0.7935, 0.5363], ["Ga", 0.04, 0.5035, 0.0214], ["O", 0.9823, 0.6187, 0.488], ["Ga", 0.2134, 0.5974, 0.2164], ["O", 0.9029, 0.7128, 0.3157], ["O", 0.5256, 0.3846, 0.1185], ["Ga", 0.6489, 0.1258, 0.2058], ["O", 0.5774, 0.9236, 0.5002], ["O", 0.1167, 0.5025, 0.7096], ["O", 0.2965, 0.7373, 0.2326], ["Ga", 0.0563, 0.5176, 0.5667], ["Ga", 0.7104, 0.0387, 0.9626], ["O", 0.4197, 0.4563, 0.9301], ["Ga", 0.3855, 0.2038, 0.6408], ["O", 0.3827, 0.1563, 0.9121], ["N", 0.2762, 0.3142, 0.0858], ["Si", 0.8755, 0.4196, 0.2236], ["O", 0.5569, 0.6613, 0.585], ["O", 0.504, 0.1501, 0.0987], ["Si", 0.2467, 0.8637, 0.2656], ["O", 0.7332, 0.8024, 0.2788], ["Ga", 0.7196, 0.9268, 0.5635], ["O", 0.1808, 0.1637, 0.8634], ["Si", 0.7582, 0.1411, 0.7096], ["O", 0.3427, 0.952, 0.2325], ["Ga", 0.3062, 0.4648, 0.0375], ["N", 0.7493, 0.6558, 0.4718], ["N", 0.3266, 0.7644, 0.9969], ["Ga", 0.5939, 0.835, 0.2811], ["Ga", 0.6489, 0.5351, 0.7766], ["O", 0.7862, 0.6829, 0.0205], ["O", 0.7814, 0.0512, 0.8161], ["O", 0.2755, 0.9574, 0.8678], ["Ga", 0.9962, 0.7035, 0.865], ["O", 0.5636, 0.6607, 0.8137], ["N", 0.9524, 0.5413, 0.8898], ["N", 0.7718, 0.5773, 0.6995], ["N", 0.6786, 0.4255, 0.5061], ["O", 0.0508, 0.2935, 0.717], ["Ga", 0.4964, 0.786, 0.5026]]}, "run_times": ["r²SCAN and HSE06 on the channel's crystal in our DFT code (8 atoms): 8 s on 16 vCPUs (Intel Xeon).", "melt, quench and vibrations of the glass with PET-MAD, 6 runs (127 atoms): 2,746 to 3,170 s each on 4 vCPUs (AMD EPYC).", "r²SCAN relaxation of the glass in our DFT code, 6 runs (127 atoms): 212 to 664 s each on 16 vCPUs (Intel Xeon).", "levels of the glass in our DFT code, once with HSE06 and twice with dielectric-dependent PBE0, 6 runs (127 atoms): 625 to 911 s each on 16 vCPUs (Intel Xeon).", "melt and quench of the insulator on the channel with PET-MAD, 10 runs (298 atoms): 1,066 to 2,750 s each on 16 vCPUs (AMD EPYC, Intel Xeon).", "r²SCAN relaxation of the stack in our DFT code, 10 runs (394 atoms): 222 to 435 s each on 16 vCPUs (Intel Xeon)."]}